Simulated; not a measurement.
{"formula": "Fe3Co4", "space_group": "R-3m", "property": "plasma frequency and Fermi velocity", "method": {"name": "r²SCAN", "program": "The DFT code and BoltzTraP2 26.3.1", "known_error": "In our tests on 28 metals, its plasma frequencies missed the measured ones by 13% in the median and were mostly too high, most of all in the magnets Fe and FeSn, at 1.7 and 2.6 times the measured."}, "notes": ["BoltzTraP2 interpolated the bands from 786 irreducible k-points. The sums over the Fermi surface are at 300 K, without spin–orbit coupling. The plasma frequency is Drude's, unscreened. All electrons are taken to have one mean free path λ, which isn't calculated. Correlations that make electrons heavier are left out.", "These are the figures of the magnetic order that is given, and can change much with that order.", "The remaining notes are on the crystal's structure and ground state.", "r²SCAN puts the magnetic metals Cr, Fe and Co too low in energy beside many of their compounds, so one that has been made can seem unstable, most of all where that element is among its competing phases.", "r²SCAN can give a metal moments that are too large, or that the real one lacks, and can choose the wrong order."], "caution": "The crystal's structure or ground state is in some doubt; see the notes after the results.", "values": {"plasma_frequency_eV": 6.59, "rms_fermi_velocity_1e5_m_per_s": 6.35, "resistivity_times_mean_free_path_1e-16_ohm_m2": 9.25, "lowest_plasma_frequency_eV": 6.38, "highest_plasma_frequency_eV": 6.68, "resistivity_times_mean_free_path_along_best_axis_1e-16_ohm_m2": 8.85, "resistivity_times_mean_free_path_along_worst_axis_1e-16_ohm_m2": 10.2, "spin_polarisation_of_current_percent": 71}, "structure": {"cell": {"a": 4, "c": 17.171}, "sites": [["Fe", "3a", 0, 0, 0], ["Fe", "6c", 0, 0, 0.428], ["Co", "6c", 0, 0, 0.1418], ["Co", "6c", 0, 0, 0.2858]], "relaxed_in": "r²SCAN", "starting_structure": "a calculated one from the Alexandria database"}, "ground_state": {"method": "r²SCAN", "program": "dft", "energy_above_hull_meV_per_atom": 21, "magnetic_order": "ferromagnetic"}, "notes_on_the_results": {"notes": ["The plasma frequency is 6.68 eV in the ab plane and 6.38 along c, with a root mean square of 6.59.", "The resistivity times λ is 8.85 × 10⁻¹⁶ Ω m² in the ab plane and 10.2 along c, with a harmonic mean of 9.25.", "The mean plasma frequency is 6.08 eV for the majority spin and 2.52 eV for the minority spin, which add in squares. In these sums the two spins have 0.13 and 0.34 states per eV and atom, with root-mean-square velocities of 11.2 and 2.85 × 10⁵ m/s. With one relaxation time, the current's spin polarisation is 71%, in favour of the majority spin.", "The remaining notes are on the crystal's structure and ground state.", "Another structure of this formula, one from Alexandria in space group I4/mmm, lies 21 meV per atom below the crystal."]}, "run_times": {"this_property": ["r²SCAN single point with band energies, 6 runs (7 atoms, 1,323 k-points, spin-polarised): from 12 s (bands at 133 k-points) to 20 s (bands at 320 k-points) on 16 vCPUs (AMD EPYC), summing to 1.7 min.", "BoltzTraP2, band interpolation and Boltzmann transport, 3 runs (7 atoms): from 16 s (9 bands, 133 irreducible k-points) to 24 s (10 bands, 786 irreducible k-points) on 4 vCPUs (AMD EPYC), summing to 59 s.", "Together these used 31 vCPU-minutes."]}}